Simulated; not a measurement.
{"formula": "KLaP4O12", "space_group": "P2_1", "property": "second-order optical susceptibility", "method": {"name": "r²SCAN perturbation theory to third order, for the electrons at low frequency with the ions held", "program": "The DFT code, with our own scripts for the figures over directions", "known_error": "In our tests on 17 crystals with gaps over 1.5 eV in r²SCAN, a main entry was typically 15% from the one measured with infrared light and at worst 3 times it, in NaNO₂, and small entries were far rougher."}, "notes": ["The response has local fields but no excitons, and keeps r²SCAN's own gap, which is about 5.9 eV on its k-mesh, though a mesh can miss the band edges.", "d is half of χ⁽²⁾, in Voigt's notation with x along a, y along b and z normal to both. Symmetry, and Kleinman's at low frequency, gives the entries that aren't listed, and all change sign in the inverted crystal.", "A powder's d is Kurtz and Perry's root mean square over orientations, which ignores phase matching. The largest d is a size, without its sign.", "Miller's ratio is the powder's d over the cube of the mean linear susceptibility.", "The remaining notes are on the crystal's structure and ground state.", "The gap in r²SCAN is typically 20 to 30% too narrow, by our tests."], "structure": {"cell": {"a": 7.335, "b": 8.585, "c": 8.104, "beta": 92.06}, "sites": [["K", "2a", 0.2298, 0.0104, 0.2798], ["La", "2a", 0.2661, 0.693, 0.758], ["P", "2a", 0.0674, 0.0705, 0.899], ["P", "2a", 0.1236, 0.4397, 0.3954], ["P", "2a", 0.3969, 0.2686, 0.8922], ["P", "2a", 0.4979, 0.0457, 0.6195], ["O", "2a", 0.0413, 0.2869, 0.3491], ["O", "2a", 0.0468, 0.5727, 0.2724], ["O", "2a", 0.0582, 0.6045, 0.9649], ["O", "2a", 0.1091, 0.4982, 0.5672], ["O", "2a", 0.1855, 0.9311, 0.9248], ["O", "2a", 0.1873, 0.2224, 0.8641], ["O", "2a", 0.3326, 0.4323, 0.3467], ["O", "2a", 0.3299, 0.9481, 0.6113], ["O", "2a", 0.4186, 0.4266, 0.8206], ["O", "2a", 0.4556, 0.2387, 0.0676], ["O", "2a", 0.4708, 0.6475, 0.5258], ["O", "2a", 0.491, 0.6456, 0.2144]], "relaxed_in": "r²SCAN", "starting_structure": "a calculated one from the Materials Project"}, "values": {"powder_d_pm_per_V": 0.25, "largest_d_with_pump_and_harmonic_polarised_alike_pm_per_V": 0.39, "light_polarised_for_that_d": "at θ = 32° from z and φ = 104° from x", "d_pm_per_V": {"d23": -0.37, "d22": 0.29, "d16": -0.08, "d14": 0.04}, "refractive_indices_for_light_polarised": {"along b": 1.593, "at θ = 56° from z and φ = 0° from x": 1.599, "at θ = 34° from z and φ = 180° from x": 1.611}, "miller_ratio_pm_per_V": 0.066}, "ground_state": {"method": "r²SCAN", "program": "dft", "energy_above_hull_meV_per_atom": 0, "magnetic_order": "none"}, "run_times": {"this_property": ["r²SCAN DFPT Raman tensors and χ⁽²⁾ with their ground state (36 atoms, 12 k-points, 3×3×3 k-mesh for the density and further k-points of its own for the field's response): 91 s on 16 vCPUs (Intel Xeon)."]}}